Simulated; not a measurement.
{"formula": "Y3Pd2Zn7", "space_group": "R-3m", "property": "electric field gradients and quadrupole couplings", "method": {"name": "r²SCAN", "program": "our DFT code", "known_error": "In our tests on 74 crystals, 83 quadrupole couplings of various elements lay typically 10% from the measured ones, and within 25% four times in five, though small ones can be far off."}, "notes": ["The gradients are for atoms at rest. Vzz is the tensor's principal value of largest size. A coupling is the size of eQVzz/h, for the isotope's tabulated quadrupole moment Q (Stone, IAEA, INDC(NDS)-0833, 2021). A site's number counts its element's sites in the structure's order.", "The gradient at Pd is what is left of large parts that cancel. In our repeats of gradients over 0.3 × 10²¹ V/m² that passed our other checks, our DFT code's and VASP's sizes differed by over a quarter at 3 of 36 sites of Pd and 12 of 55 of Pt."], "caution": "Some of these results are doubtful; see the notes after them.", "values": {"sites": {"Y1": {"Vzz_1e21_V_per_m2": 7.94, "asymmetry": 0.0}, "Y2": {"Vzz_1e21_V_per_m2": -1.36, "asymmetry": 0.0}, "Pd": {"Vzz_1e21_V_per_m2": -1.17, "asymmetry": 0.0, "isotope": "105Pd", "quadrupole_coupling_size_MHz": 18.7, "highest_NQR_line_MHz": 5.61}, "Zn1": {"Vzz_1e21_V_per_m2": 3.17, "asymmetry": 0.0, "Vzz_axis": "along c", "isotope": "67Zn", "quadrupole_coupling_size_MHz": 9.35, "highest_NQR_line_MHz": 2.81}, "Zn2": {"Vzz_1e21_V_per_m2": -2.81, "asymmetry": 0.11, "Vzz_axis": "at 28° to its shortest bond (to Pd)", "isotope": "67Zn", "quadrupole_coupling_size_MHz": 8.3, "highest_NQR_line_MHz": 2.48}}}, "structure": {"cell": {"a": 5.34, "c": 26.039}, "sites": [["Y", "3a", 0, 0, 0], ["Y", "6c", 0, 0, 0.1432], ["Pd", "6c", 0, 0, 0.3343], ["Zn", "3b", 0, 0, 0.5], ["Zn", "18h", 0.1652, 0.8348, 0.2517]], "relaxed_in": "r²SCAN", "starting_structure": "a calculated one from the Alexandria database"}, "ground_state": {"method": "r²SCAN", "program": "our DFT code", "energy_above_hull_meV_per_atom": 69, "magnetic_order": "none"}, "notes_on_the_results": {"notes": ["At Y1, Y2 and Pd, a coarser mesh of k-points may change the gradient by up to a quarter, or by 0.04 × 10²¹ V/m² where it is small."]}, "run_times": {"this_property": ["Our DFT code, r²SCAN single point with electric field gradients (12 atoms, 864 k-points): 12 s on 16 vCPUs (AMD EPYC).", "Our DFT code, r²SCAN single point with electric field gradients (12 atoms, 500 k-points): 15 s on 4 vCPUs (AMD EPYC).", "Together these used 4.2 vCPU-minutes."]}}